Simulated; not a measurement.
{"material": "amorphous SiO₂/largely crystalline HfO₂ with an oxide layer of 50% Tb and 50% Tm", "family": "dipole layers between amorphous silica and largely crystalline hafnia", "design": {"dopant": "Tb", "codopant": "Tm", "share": 50}, "added_cations_1e14_per_cm2": {"Tb": 3.63, "Tm": 3.63}, "method": "Learned potentials made this structure. NEP89 quenched the two films, and PET-MAD relaxed them, and then, with every mass set to 25 u, melted the middle of the stack at 5000 K, held it at 3200 K for 4.5 ps, cooled it to 1400 K in 9 ps and then to 100 K, and relaxed it. r²SCAN in our DFT code at 500 eV (PAW, Γ point, dipole correction) then relaxed it for up to 12 steps, towards 0.12 eV/Å. Atoms tagged 0 stayed where the potentials put them, and those tagged 2 moved as one body. The undoped stacks' and crystalline oxides' values were calculated beforehand in our DFT code, with the same PAW files. A threshold shift is the vacuum step of a blank, which is the same stack with a layer of HfO₂, less this stack's. The learned potential is poor for open 4f shells, so it melted Y in place of Tb, and only the DFT relaxation tells the two apart. There Tb is trivalent, with its 4f electrons held in the core, so their levels are left out of the gap. The learned potential is poor for open 4f shells, so it melted Lu in place of Tm, and only the DFT relaxation tells the two apart. There Tm is trivalent, with its 4f electrons held in the core, so their levels are left out of the gap.", "check_against_measurements": "This method missed its check: for six elements, differences between mean shifts were 0.32 V off, where 0.25 was allowed and predicting no change gives 0.44. That supports a large change's direction, and not its size. The other quantities are unchecked. No measured shift was compared for Tb. No measured shift was compared for Tm.", "limits": "There is no silicon channel, gate metal or fixed charge, and the layer was put at the interface by hand. The potentials have no explicit long-range electrostatics. PET-MAD's energies favour large dipoles more than r²SCAN's do, so it probably exaggerates differences between layers. The slab's free faces can set its gap. The melt's height is fixed by an assumed volume for each oxide, which the added thickness mostly repeats.", "note": "This is one small glass. Its step scatters from glass to glass by 0.6 to 1.2 V, depending on the layer, so only the mean of many is a prediction. A state's shares are as our DFT code divides it among the atoms, and another division would give other shares.", "caution": "Some of these results are doubtful; see the notes after them.", "zero_of_the_shifts": "The blank only adds HfO₂ to HfO₂, which should shift nothing, yet its vacuum step lies 0.26 ± 0.05 V from that of the stack with no layer, for an unknown cause. So the zero of these shifts is unsure by about that much, and those from the blank were mostly more negative than the measured ones.", "threshold_shift_of_all_cells_V": {"mean": -0.295, "standard_error": 0.077, "cells": 128, "mean_from_the_stack_with_no_layer": -0.03}, "r2SCAN": {"vacuum_step_hafnia_less_silica_eV": -0.18, "slab_gap_eV": 3.891, "highest_filled_state_shares": {"O": 0.95, "Si": 0.0, "Hf": 0.05, "Tm": 0.0, "Tb": 0.0}, "lowest_empty_state_shares": {"O": 0.66, "Si": 0.09, "Hf": 0.05, "Tm": 0.08, "Tb": 0.11}, "threshold_shift_V": -1.109, "largest_force_left_eV_per_angstrom": 0.05, "dopants": {"Tb": {"effective_coordination_number": 5.36, "oxygen_bond_angstrom": 2.288, "share_of_its_oxygens_on_Si": 0.77, "share_of_its_oxygens_on_Hf": 0.36}, "Tm": {"effective_coordination_number": 4.64, "oxygen_bond_angstrom": 2.185, "share_of_its_oxygens_on_Si": 0.55, "share_of_its_oxygens_on_Hf": 0.6}}, "Si_O_Si_bridges": 38, "oxygens_on_one_Si": 20, "O_O_bonds": 0}, "structure_from_the_learned_potentials": {"cell_angstrom": [10.5, 10.5, 29.0], "elements": "O O O Si O Si Si Si Si O O O Si O O Si O O Si O Si O O Si O Si O Si O Si O O O O O Si O O Si O Si O O O O O O Si O O O O O O O Si O Si Si Si Si O Si O O O O O Si O O O O Hf O Hf Hf O O O O O O O O O Hf Hf O O O Hf O Hf O O O O Hf O Hf O O O Hf O Hf Hf O O O O Hf Hf Hf O Hf Hf O Hf O O O Hf Hf Hf O O O Hf O Hf O O O O O O O O Hf O O O O Tm O Tb O O O Tb Tb O Tb O Tm Tm O O O O O Tm", "tags": "10100111100101111100001100001000111111010101001000010001111010110101010022122122122221112121112222212211211121221221111211112212122111212111122211111111111111111111", "positions_angstrom": [[1.712, 3.781, 14.865], [8.64, 5.703, 7.425], [2.185, 9.76, 9.07], [5.654, 4.928, 6.615], [6.681, 10.021, 8.725], [5.325, 0.363, 8.551], [3.131, 4.549, 14.873], [8.313, 7.351, 15.181], [1.782, 4.913, 9.149], [6.353, 4.644, 8.062], [8.553, 8.902, 7.307], [2.345, 2.227, 11.864], [1.719, 0.686, 8.406], [10.07, 1.972, 11.242], [5.69, 6.121, 10.547], [9.634, 0.342, 11.078], [4.453, 9.663, 7.757], [0.561, 10.12, 11.533], [2.967, 1.622, 5.837], [2.766, 3.223, 5.526], [8.082, 9.222, 8.804], [2.188, 3.916, 7.895], [8.065, 7.979, 9.806], [1.062, 2.552, 10.896], [8.873, 7.211, 5.278], [7.969, 4.474, 8.272], [9.904, 9.843, 5.266], [2.728, 4.519, 6.48], [3.593, 6.739, 12.103], [0.227, 0.651, 5.807], [0.451, 7.987, 6.647], [4.494, 1.259, 5.344], [3.125, 5.571, 9.811], [9.12, 10.35, 9.612], [7.998, 4.576, 9.88], [3.428, 8.772, 8.58], [4.481, 0.708, 9.892], [4.242, 8.484, 14.007], [8.563, 2.838, 5.884], [1.517, 1.565, 9.682], [8.208, 5.837, 5.854], [5.839, 8.848, 11.96], [2.876, 1.287, 7.431], [4.253, 3.727, 14.026], [8.455, 3.114, 7.498], [5.592, 3.574, 5.75], [3.022, 6.134, 14.492], [9.53, 8.482, 6.093], [0.432, 0.506, 7.422], [6.58, 5.996, 5.807], [1.726, 0.815, 5.145], [6.796, 6.832, 14.847], [4.114, 5.325, 6.741], [0.811, 6.047, 8.434], [7.326, 1.817, 5.469], [6.725, 4.833, 10.926], [4.327, 0.368, 12.787], [0.731, 3.232, 16.085], [3.095, 7.426, 13.502], [1.43, 6.865, 7.182], [5.208, 9.548, 13.225], [1.761, 5.754, 6.03], [4.122, 6.598, 10.597], [1.014, 4.065, 10.308], [8.563, 4.352, 5.198], [7.503, 5.444, 12.234], [5.712, 1.647, 7.582], [3.956, 8.127, 9.979], [5.797, 2.002, 6.011], [8.447, 8.392, 16.402], [2.737, 7.598, 7.812], [9.898, 2.016, 5.503], [8.19, 3.04, 22.042], [9.664, 10.04, 23.426], [6.969, 2.534, 13.919], [9.666, 3.04, 23.426], [1.827, 8.289, 22.323], [9.245, 6.188, 18.529], [0.46, 4.788, 23.794], [2.94, 6.539, 22.039], [8.875, 7.949, 13.731], [5.661, 6.541, 21.845], [8.519, 1.291, 23.855], [3.268, 4.79, 23.853], [8.188, 6.543, 22.043], [6.649, 9.886, 18.149], [5.265, 2.911, 19.787], [7.915, 0.803, 14.386], [0.459, 8.29, 23.797], [4.357, 8.245, 19.914], [5.66, 10.04, 21.846], [5.41, 10.03, 19.798], [3.816, 4.6, 16.362], [8.157, 8.393, 18.438], [0.413, 3.039, 21.838], [5.708, 1.289, 23.802], [2.942, 3.04, 22.038], [8.519, 8.292, 23.855], [4.414, 3.038, 23.429], [4.255, 1.18, 19.999], [7.077, 1.291, 22.33], [3.267, 1.29, 23.852], [6.684, 6.932, 18.018], [1.627, 9.814, 18.062], [7.079, 4.791, 22.329], [7.073, 4.494, 16.231], [3.017, 8.25, 18.368], [0.401, 10.013, 19.649], [0.411, 10.038, 21.84], [6.324, 4.744, 20.148], [0.411, 6.54, 21.84], [8.52, 4.792, 23.854], [7.81, 1.394, 18.251], [7.075, 8.291, 22.332], [1.829, 4.788, 22.323], [1.565, 1.127, 19.988], [2.766, 1.197, 18.252], [2.473, 4.868, 18.272], [6.92, 8.297, 20.203], [4.411, 10.039, 23.43], [8.846, 3.04, 18.266], [1.592, 6.79, 18.076], [4.057, 10.063, 18.235], [5.668, 6.615, 19.748], [1.828, 1.29, 22.323], [9.664, 6.54, 23.426], [1.608, 5.023, 20.069], [5.708, 4.789, 23.799], [1.643, 8.298, 20.188], [4.412, 6.538, 23.429], [5.663, 3.039, 21.845], [0.35, 6.674, 19.705], [5.825, 3.552, 11.176], [3.461, 3.195, 18.766], [3.266, 8.29, 23.851], [6.858, 1.287, 20.136], [0.459, 1.291, 23.794], [9.191, 10.445, 18.611], [9.641, 8.315, 19.816], [4.128, 6.039, 18.551], [8.985, 4.693, 17.233], [2.939, 10.04, 22.039], [8.188, 10.041, 22.042], [5.707, 8.29, 23.804], [0.673, 4.462, 17.205], [5.277, 9.954, 16.44], [6.101, 2.617, 18.06], [2.788, 10.477, 11.21], [9.68, 3.32, 15.532], [9.179, 5.988, 15.465], [4.144, 1.23, 16.384], [7.562, 7.719, 11.841], [8.026, 4.491, 14.232], [8.614, 10.389, 12.28], [5.545, 2.787, 15.967], [1.779, 8.305, 13.343], [4.538, 2.506, 12.358], [10.442, 9.368, 13.5], [9.767, 0.382, 14.687], [1.422, 2.032, 16.898], [4.221, 8.044, 16.71], [6.298, 10.0, 14.352], [7.217, 1.111, 16.242], [5.402, 6.301, 16.463]]}, "structure_after_r2SCAN": {"cell_angstrom": [10.5, 10.5, 29.0], "elements": "O O O Si O Si Si Si Si O O O Si O O Si O O Si O Si O O Si O Si O Si O Si O O O O O Si O O Si O Si O O O O O O Si O O O O O O O Si O Si Si Si Si O Si O O O O O Si O O O O Hf O Hf Hf O O O O O O O O O Hf Hf O O O Hf O Hf O O O O Hf O Hf O O O Hf O Hf Hf O O O O Hf Hf Hf O Hf Hf O Hf O O O Hf Hf Hf O O O Hf O Hf O O O O O O O O Hf O O O O Tm O Tb O O O Tb Tb O Tb O Tm Tm O O O O O Tm", "tags": "10100111100101111100001100001000111111010101001000010001111010110101010022122122122221112121112222212211211121221221111211112212122111212111122211111111111111111111", "positions_angstrom": [[1.604, 3.794, 14.669], [8.64, 5.703, 7.425], [2.182, 9.764, 9.068], [5.654, 4.928, 6.615], [6.681, 10.021, 8.725], [5.326, 0.373, 8.577], [3.01, 4.59, 14.677], [8.34, 7.313, 15.097], [1.783, 4.908, 9.152], [6.353, 4.644, 8.062], [8.553, 8.902, 7.307], [2.342, 2.136, 11.862], [1.719, 0.686, 8.406], [10.057, 1.978, 11.233], [5.723, 6.15, 10.378], [9.608, 0.355, 11.048], [4.45, 9.678, 7.773], [0.518, 10.123, 11.491], [2.967, 1.622, 5.837], [2.766, 3.223, 5.526], [8.082, 9.222, 8.804], [2.188, 3.916, 7.895], [8.105, 7.971, 9.786], [1.077, 2.524, 10.906], [8.873, 7.211, 5.278], [7.969, 4.474, 8.272], [9.904, 9.843, 5.266], [2.728, 4.519, 6.48], [3.759, 6.664, 12.074], [0.227, 0.651, 5.807], [0.451, 7.987, 6.647], [4.494, 1.259, 5.344], [3.13, 5.576, 9.785], [9.099, 10.377, 9.582], [8.038, 4.58, 9.865], [3.419, 8.78, 8.578], [4.499, 0.728, 9.925], [4.359, 8.417, 13.986], [8.563, 2.838, 5.884], [1.478, 1.579, 9.652], [8.208, 5.837, 5.854], [5.832, 8.842, 11.849], [2.876, 1.287, 7.431], [4.152, 3.816, 13.818], [8.455, 3.114, 7.498], [5.592, 3.574, 5.75], [2.815, 6.196, 14.335], [9.53, 8.482, 6.093], [0.432, 0.506, 7.422], [6.58, 5.996, 5.807], [1.726, 0.815, 5.145], [6.82, 6.84, 14.711], [4.114, 5.325, 6.741], [0.811, 6.047, 8.434], [7.326, 1.817, 5.469], [6.723, 4.881, 10.84], [4.352, 0.319, 12.805], [0.625, 3.173, 15.864], [3.175, 7.456, 13.366], [1.43, 6.865, 7.182], [5.269, 9.515, 13.156], [1.761, 5.754, 6.03], [4.164, 6.592, 10.529], [1.05, 4.055, 10.333], [8.563, 4.352, 5.198], [7.462, 5.496, 12.159], [5.712, 1.647, 7.582], [3.927, 8.132, 9.978], [5.797, 2.002, 6.011], [8.453, 8.346, 16.32], [2.737, 7.598, 7.812], [9.898, 2.016, 5.503], [8.04, 2.998, 21.887], [9.514, 9.997, 23.271], [6.775, 2.488, 13.744], [9.515, 2.997, 23.271], [1.676, 8.247, 22.168], [9.142, 6.019, 18.472], [0.309, 4.745, 23.639], [2.789, 6.497, 21.884], [9.0, 7.912, 13.689], [5.51, 6.499, 21.69], [8.368, 1.248, 23.7], [3.117, 4.747, 23.698], [8.038, 6.5, 21.888], [6.508, 9.865, 17.985], [5.114, 2.874, 19.634], [7.9, 0.843, 14.314], [0.309, 8.248, 23.642], [4.233, 8.201, 19.74], [5.509, 9.997, 21.69], [5.256, 10.003, 19.647], [3.7, 4.615, 16.165], [8.024, 8.413, 18.324], [0.263, 2.996, 21.683], [5.558, 1.247, 23.647], [2.792, 2.997, 21.883], [8.369, 8.249, 23.7], [4.263, 2.996, 23.274], [4.101, 1.148, 19.844], [6.927, 1.248, 22.175], [3.116, 1.248, 23.697], [6.588, 6.914, 17.87], [1.471, 9.754, 17.884], [6.928, 4.748, 22.174], [6.966, 4.474, 16.099], [2.875, 8.209, 18.222], [0.272, 9.961, 19.495], [0.26, 9.996, 21.684], [6.186, 4.697, 19.989], [0.261, 6.498, 21.685], [8.37, 4.75, 23.699], [7.675, 1.365, 18.126], [6.925, 8.249, 22.177], [1.678, 4.746, 22.168], [1.417, 1.086, 19.795], [2.618, 1.153, 18.088], [2.35, 4.826, 18.103], [6.785, 8.274, 20.053], [4.26, 9.997, 23.274], [8.778, 2.953, 18.109], [1.465, 6.733, 17.915], [3.908, 10.029, 18.073], [5.549, 6.57, 19.592], [1.677, 1.248, 22.167], [9.514, 6.498, 23.271], [1.508, 4.97, 19.903], [5.558, 4.747, 23.644], [1.519, 8.258, 20.028], [4.261, 6.496, 23.274], [5.513, 2.996, 21.689], [0.237, 6.611, 19.566], [5.824, 3.599, 11.059], [3.336, 3.141, 18.552], [3.116, 8.247, 23.696], [6.701, 1.248, 19.986], [0.309, 1.248, 23.639], [9.04, 10.405, 18.499], [9.526, 8.253, 19.635], [4.032, 5.959, 18.4], [8.901, 4.624, 17.122], [2.788, 9.998, 21.884], [8.037, 9.998, 21.887], [5.557, 8.247, 23.649], [0.56, 4.374, 17.016], [5.137, 9.873, 16.275], [5.976, 2.587, 17.916], [2.755, 10.365, 11.283], [9.57, 3.235, 15.296], [9.145, 5.919, 15.386], [4.045, 1.155, 16.184], [7.619, 7.761, 11.84], [7.937, 4.474, 14.118], [8.6, 10.366, 12.247], [5.406, 2.763, 15.823], [2.019, 8.513, 12.981], [4.656, 2.453, 12.285], [10.504, 9.396, 13.485], [9.739, 0.377, 14.643], [1.331, 1.965, 16.652], [4.104, 7.975, 16.591], [6.393, 9.938, 14.251], [7.144, 1.137, 16.115], [5.346, 6.26, 16.311]]}, "notes_on_the_results": {"known_limit": "Where our DFT code holds a lanthanide's 4f shell in the core, it uses pslibrary's PAW files with an added f projector. That projector was set by agreement with VASP, so a repeat in VASP isn't wholly independent. "}, "run_times": ["melt and quench of 2 cells with the learned potential PET-MAD, 64 runs (164 atoms): 1,967 to 5,433 s each on 4 vCPUs (AMD EPYC, Intel Xeon).", "r²SCAN relaxation in our DFT code, 128 runs (164 atoms): 155 to 978 s each on 16 vCPUs (AMD EPYC, Intel Xeon).", "HSE06 single point in our DFT code, 4 runs (164 atoms): 608 to 1,750 s each on 16 vCPUs (AMD EPYC, Intel Xeon)."]}